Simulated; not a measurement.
{"formula": "CsYTe3O8", "space_group": "R-3", "property": "relaxed structure and ground state", "method": {"name": "r²SCANh", "program": "dft", "in_general": "The crystal is relaxed with density functional theory in a plane-wave PAW code, using r²SCANh, a hybrid of r²SCAN with a tenth of exact exchange, with spin. DFT starts from a learned potential's guess (PET-MAD or PET-OMat) where that lies near the starting structure, and from the starting structure too where the guess goes far. A few collinear magnetic orders are tried wherever a moment survives, and the relaxation keeps the starting symmetry unless such an order lowers it. All this is at 0 K, for perfectly ordered crystals, without zero-point energy, spin–orbit coupling, a Hubbard U or long-range dispersion forces. Here r²SCAN relaxes each crystal first and searches its magnetic orders. r²SCANh then relaxes it again on a coarser k-mesh, and its energy is corrected to the usual mesh by the change that r²SCAN shows between the two. That leaves an error of about 2 meV per atom in an insulator, and up to 20 in a metal. Where both functionals give a crystal no moments and a gap of over 0.15 eV, and r²SCAN shows that the coarser mesh displaces its structure, that is corrected in the same way."}, "values": {"volume_Å3_per_atom": 17.29, "density_g_per_cm3": 5.41, "formation_energy_eV_per_atom": -1.806, "band_gap_eV": 4.6, "least_direct_gap_eV": 4.66, "magnetic_order": "none"}, "structure": {"cell": {"a": 7.314, "c": 29.103}, "sites": [["Cs", "6c", 0, 0, 0.1423], ["Y", "3a", 0, 0, 0], ["Y", "3b", 0, 0, 0.5], ["Te", "18f", 0.001, 0.4975, 0.9401], ["O", "6c", 0, 0, 0.2613], ["O", "6c", 0, 0, 0.3837], ["O", "18f", 0.0057, 0.2491, 0.9515], ["O", "18f", 0.0407, 0.5238, 0.1226]], "relaxed_in": "r²SCANh", "starting_structure": "a measured one from the Crystallography Open Database", "before_relaxation": {"space_group": "R-3", "cell": {"a": 7.377, "c": 28.933}, "sites": [["Cs", "6c", 0, 0, 0.1426], ["Y", "3a", 0, 0, 0], ["Y", "3b", 0, 0, 0.5], ["Te", "18f", 0.0017, 0.4951, 0.94], ["O", "6c", 0, 0, 0.2593], ["O", "6c", 0, 0, 0.3819], ["O", "18f", 0.0063, 0.2477, 0.9513], ["O", "18f", 0.0424, 0.5274, 0.1228]]}}, "measured": ["Measured at 298 K: a = 7.377 Å and c = 28.933 Å (Kim et al., Inorganic Chemistry, 2014; COD 4341956). The relaxed volume is 1.1% smaller. In the measured cell, the relaxed fractional coordinates put every atom within 0.06 Å of its measured place."], "notes_on_the_results": {"notes": ["Relaxed CsYTe₃O₈: space group R-3, 26 atoms in the primitive cell, 17.29 Å³ per atom, 5.41 g/cm³", "Neighbours: Cs has 13 O at 3.10 to 3.74 Å. Y1 has 6 O at 2.29 Å [YO₆ octahedron, angles 86 to 94°]. Y2 has 6 O at 2.25 Å [YO₆ octahedron]. Te has 4 O (2 at 1.84 to 1.86 and 2 at 2.13 to 2.14 Å, the nearest two 100° apart). O1 has 3 Te at 2.13 Å and 1 Cs at 3.46 Å. O2 has 3 Te at 2.14 Å. O3 has 1 Te at 1.86 Å, 1 Y at 2.29 Å and 1 Cs at 3.27 Å. O4 has 1 Te at 1.84 Å, 1 Y at 2.25 Å and 3 Cs (1 at 3.10, 1 at 3.69 and 1 at 3.74 Å).", "Formation energy: −1.806 eV per atom, from bcc Cs (space group Im-3m), hcp Y (space group P6_3/mmc, ferromagnetic in the lowest state that our search found in r²SCANh, unlike the real metal; the moments lower it by about 75 meV per atom), trigonal Te (space group P3_121) and O₂ molecules.", "Magnetism: no moments.", "r²SCAN had relaxed the crystal to 17.44 Å³ per atom.", "Band gap (r²SCANh): 4.60 eV, indirect, from a point near k = (0, 0.38, 0.57) to a point near k = (0.65, −0.3, 0.48). The least direct gap is 4.66 eV, at a point near k = (0.48, −0.19, 0.17). On this structure r²SCAN's gap is 3.88 eV, and its least direct gap is 3.93 eV. Here k is in the reciprocal axes of the conventional cell."]}, "run_times": {"this_calculation": ["r²SCAN single point, 2 runs (26 atoms): 5 s (16 k-points) and 13 s (25 k-points, spin-polarised) on 4 vCPUs (AMD EPYC).", "r²SCAN single point, 2 runs (26 atoms, 81 k-points): 5 to 9 s each on 16 vCPUs (AMD EPYC).", "r²SCAN relaxation (26 atoms, 25 k-points, 6 steps): 6 s on 16 vCPUs (AMD EPYC).", "r²SCANh relaxation (26 atoms, 16 k-points, 7 steps): 48 s on 16 vCPUs (AMD EPYC).", "r²SCAN single point with band energies, 3 runs (26 atoms, 25 k-points): from 6 s (bands at 30 k-points) to 11 s (bands at 45 k-points) on 16 vCPUs (AMD EPYC), summing to 28 s.", "r²SCANh single point with band energies (26 atoms, 16 k-points, bands at 3 k-points): 24 s on 16 vCPUs (AMD EPYC).", "Together these used 33 vCPU-minutes."]}}